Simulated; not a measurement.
{"material": "YAu on Ga₂AsSb(001)", "family": "metallic compounds on III–V and II–VI semiconductors", "design": {"semiconductor": "Ga2AsSb", "face": "(001)", "contact": "YAu"}, "name": "YAu on Ga₂AsSb(001)", "semiconductor": "Ga2AsSb", "semiconductor_face": "(001)", "contact": "YAu", "contact_structure": "relaxed from COD 1510318", "contact_space_group": "Pm-3m", "spin": "none, so any magnetic order is left out", "terminating_element": null, "segregated_element": null, "method": "Periodic cells of alternating semiconductor and contact, each with two interfaces and its own orientation of the contact, which takes the strain. The learned potential PET-MAD chose each cell's endings and arrangement. Our DFT code then relaxed all but the semiconductor's middle in r²SCAN (with that build's own PAW datasets, at 480 eV). That build's own runs of the bulk crystals set its energies and levels against tables of the crystals' lattices, energies of formation and HSE06 band edges. Those tables and the comparison with measurements were made beforehand, with older builds of our DFT code. A barrier joins r²SCAN's Fermi level to the bulk's HSE06 band edges through the electrostatic potential in that middle, with spin–orbit coupling in the valence edge. It and the interface energy are means of the cell's two interfaces. The interface energy is against the bulk semiconductor and the strained contact, whose strain energy is the learned potential's, at the chemical potentials given, which are in the middle of any range that is left free, and against the pure element for any added atoms. That with no reservoir has each cell at the potentials that favour it least, of those that the two crystals allow with the difference between the two mixed elements held as given. A relaxation has settled once its forces are under 0.12 eV/Å and the next step promises under 0.03 eV, or once they are under 0.35 eV/Å and two steps have gained under 0.03 eV.", "check_against_measurements": {"summary": "This method failed its comparison with measurements on such contacts. Against 47 published barriers of cleanly laid contacts on III–V crystals, nearly all pure metals and two on an antimony-covered face, it was 0.30 eV off (root mean square), and 0.19 eV too low on average. The difference between two contacts on one crystal was 0.22 eV off, which is worse than the 0.17 eV of predicting none, though the difference between two semiconductors under one metal did beat that. These compounds, the ordered alloys and interface energies are unchecked. So these values are this method's, and aren't known to be a real contact's.", "properties": {}}, "notes": ["arsenic's chemical potential is against its layers as r²SCAN relaxed them, which lie much further apart than in grey arsenic", "every interface is clean and at 0 K; the search lets the outer 3 to 4 Å of each crystal mix, which for a reactive metal can take up most or all of the contact, as that may be only 11 Å thick", "the search is short and can miss the lowest arrangement, and the barriers have no image lowering or band bending", "the k-mesh is shifted to leave out the zone's centre, so states at a band's very edge aren't sampled; a negative barrier means that the Fermi level lies in the band, and its size is rough", "VASP supplied the band edges' small steps from the k-mesh to the true extrema, and the spin–orbit shift", "the two mixed elements' chemical potentials differ as the energies of formation of GaAs and GaSb do, or as nearly as the contact allows", "Ga₂AsSb is an ordered crystal, which stands for the alloy with equal parts", "a parent compound's calculated gap is 0.2 to 0.4 eV too narrow, so this crystal's is probably narrower than the real alloy's"], "caution": "Some of these results are doubtful; see the notes after them.", "electron_barrier_eV": 0.01, "hole_barrier_eV": 0.4, "hse06_band_gap_eV": 0.41, "interface_energy_J_per_m2": -0.61, "interface_energy_with_no_reservoir_J_per_m2": 0.15, "values_are": "means over the cells", "cells_without_a_result": 0, "barrier_standard_error_eV": 0.28, "barrier_standard_error_is": "from the difference between a cell's two interfaces", "chemical_potentials_against_the_elements_eV": {"Ga": -0.2, "As": -0.63, "Sb": -0.2, "Y": -0.94, "Au": -0.94}, "cells": [{"contact_face": "(100)", "contact_strains_percent": [4.2, 4.2], "area_angstrom2": 69.7, "formula": "As21Au19Ga32Sb16Y25", "electron_barrier_eV": 0.01, "hole_barrier_eV": 0.4, "interface_energy_J_per_m2": -0.61, "rough_electron_barriers_at_the_semiconductors_upper_and_lower_faces_from_the_field_in_its_middle_eV": [0.29, -0.27], "k_mesh": [4, 4, 1], "largest_force_eV_per_angstrom": 0.086, "relaxation_settled": true, "thickest_mixed_layer_angstrom": 5.7, "contact_atoms": 44, "contact_atoms_over_3.6_angstrom_from_the_semiconductors": 20, "structure_from_the_learned_potential": {"lattice_angstrom": [[8.351, -0.0, 0.0], [0.0, 8.351, 0.0], [-4.337, 2.025, 40.115]], "species": ["As", "Au", "Au", "Au", "Au", "Ga", "As", "Y", "As", "Y", "Y", "As", "Y", "Ga", "Ga", "Ga", "Y", "Sb", "Sb", "Sb", "Sb", "Ga", "Ga", "Ga", "Ga", "As", "As", "As", "As", "Ga", "Ga", "Ga", "Ga", "Sb", "Sb", "Sb", "Sb", "Ga", "Ga", "Ga", "Ga", "As", "As", "As", "As", "Ga", "Ga", "Ga", "Ga", "Sb", "Sb", "Sb", "Sb", "Ga", "Ga", "Ga", "Ga", "As", "As", "As", "As", "Ga", "Ga", "Ga", "Ga", "Sb", "Sb", "Sb", "Sb", "Ga", "Ga", "Ga", "Ga", "As", "As", "As", "As", "As", "Y", "Y", "Y", "Y", "Y", "Au", "Au", "Au", "Au", "Au", "Y", "Y", "Y", "Y", "Y", "Au", "Au", "Au", "Au", "Au", "Y", "Y", "Y", "Y", "Y", "Au", "Au", "Au", "Au", "Au", "Y", "Y", "Y", "Y", "Y"], "cartesian_positions_angstrom": [[8.12, 3.25, -16.581], [0.937, 7.763, -16.124], [4.72, 1.355, -16.076], [2.639, 4.99, -15.781], [6.383, 6.862, -15.918], [6.454, 0.641, -14.319], [2.355, 0.747, -14.444], [0.145, 2.713, -13.81], [6.27, 4.692, -13.689], [4.138, 2.774, -13.534], [4.257, 6.813, -13.524], [2.099, 4.798, -13.186], [8.328, 6.752, -13.44], [6.187, 0.632, -11.885], [2.103, 0.644, -11.949], [2.136, 6.499, -11.28], [6.304, 4.091, -10.879], [0.02, 1.841, -10.586], [4.073, 1.973, -10.459], [4.464, 6.382, -10.208], [8.174, 6.326, -10.178], [0.08, 4.058, -8.725], [4.088, 4.15, -8.707], [4.226, 0.061, -8.595], [8.328, 0.041, -8.599], [6.276, 8.424, -7.233], [6.258, 4.139, -7.348], [2.098, 0.021, -7.294], [2.079, 4.146, -7.289], [6.266, 6.264, -5.924], [6.263, 2.134, -5.873], [2.084, 6.279, -5.909], [2.09, 2.074, -5.887], [8.351, 6.264, -4.326], [0.0, 2.088, -4.326], [4.176, 6.264, -4.326], [4.176, 2.088, -4.326], [0.0, 0.0, -2.748], [0.0, 4.176, -2.748], [4.176, -0.0, -2.748], [4.176, 4.176, -2.748], [6.264, 8.351, -1.374], [6.264, 4.176, -1.374], [2.088, -0.0, -1.374], [2.088, 4.176, -1.374], [6.264, 6.264, -0.0], [6.264, 2.088, -0.0], [2.088, 6.264, -0.0], [2.088, 2.088, -0.0], [8.351, 6.264, 1.579], [0.0, 2.088, 1.579], [4.176, 6.264, 1.579], [4.176, 2.088, 1.579], [0.0, 0.0, 3.158], [0.0, 4.176, 3.158], [4.176, -0.0, 3.158], [4.176, 4.176, 3.158], [6.264, 8.351, 4.531], [6.264, 4.176, 4.531], [2.088, -0.0, 4.531], [2.088, 4.176, 4.531], [6.337, 6.3, 5.895], [6.19, 2.052, 5.899], [2.223, 6.252, 5.931], [1.948, 2.098, 5.93], [0.094, 5.984, 7.451], [4.076, 2.364, 7.449], [8.2, 1.84, 7.57], [4.326, 6.502, 7.565], [7.559, 3.968, 8.957], [4.977, 4.374, 8.951], [0.074, 7.951, 9.128], [4.103, 0.385, 9.114], [2.088, -0.006, 10.585], [3.73, 4.965, 11.026], [0.446, 3.396, 11.052], [7.119, 6.798, 11.101], [5.429, 1.541, 11.057], [6.258, 4.175, 11.853], [1.29, 5.901, 12.02], [2.905, 2.445, 11.969], [7.985, 0.896, 12.088], [4.558, 7.456, 12.086], [5.476, 1.712, 13.984], [7.139, 6.668, 14.022], [0.496, 3.4, 14.015], [3.68, 4.964, 14.0], [2.064, 8.316, 14.066], [1.289, 5.831, 15.708], [6.264, 4.19, 15.56], [2.922, 2.472, 15.609], [7.936, 0.875, 15.651], [4.615, 7.494, 15.601], [3.713, 4.917, 17.394], [0.504, 3.378, 17.436], [5.418, 1.737, 17.378], [2.043, 8.295, 17.405], [7.193, 6.697, 17.366], [1.317, 5.866, 19.39], [6.37, 4.216, 19.064], [2.908, 2.404, 19.12], [7.878, 0.837, 19.148], [4.657, 7.489, 18.934], [4.0, 4.923, 20.591], [0.247, 3.213, 20.886], [5.439, 1.983, 20.906], [1.723, 8.431, 21.063], [7.208, 6.721, 21.0], [1.095, 6.201, 23.413], [6.3, 4.325, 22.757], [2.789, 2.776, 22.547], [7.676, 0.894, 22.71], [4.368, 7.668, 22.237]]}, "structure_relaxed_in_r2scan": {"lattice_angstrom": [[8.351, 0.0, 0.0], [0.0, 8.351, 0.0], [-4.338, 2.033, 40.097]], "species": ["As", "Au", "Au", "Au", "Au", "Ga", "As", "Y", "As", "Y", "Y", "As", "Y", "Ga", "Ga", "Ga", "Y", "Sb", "Sb", "Sb", "Sb", "Ga", "Ga", "Ga", "Ga", "As", "As", "As", "As", "Ga", "Ga", "Ga", "Ga", "Sb", "Sb", "Sb", "Sb", "Ga", "Ga", "Ga", "Ga", "As", "As", "As", "As", "Ga", "Ga", "Ga", "Ga", "Sb", "Sb", "Sb", "Sb", "Ga", "Ga", "Ga", "Ga", "As", "As", "As", "As", "Ga", "Ga", "Ga", "Ga", "Sb", "Sb", "Sb", "Sb", "Ga", "Ga", "Ga", "Ga", "As", "As", "As", "As", "As", "Y", "Y", "Y", "Y", "Y", "Au", "Au", "Au", "Au", "Au", "Y", "Y", "Y", "Y", "Y", "Au", "Au", "Au", "Au", "Au", "Y", "Y", "Y", "Y", "Y", "Au", "Au", "Au", "Au", "Au", "Y", "Y", "Y", "Y", "Y"], "cartesian_positions_angstrom": [[8.1, 3.223, -16.676], [0.984, 7.732, -16.111], [4.718, 1.371, -16.088], [2.639, 5.025, -15.776], [6.363, 6.812, -15.868], [6.424, 0.625, -14.348], [2.334, 0.792, -14.476], [0.084, 2.712, -13.857], [6.262, 4.728, -13.74], [4.153, 2.775, -13.534], [4.228, 6.83, -13.508], [2.063, 4.771, -13.207], [8.33, 6.814, -13.419], [6.202, 0.677, -11.918], [2.056, 0.601, -12.015], [2.129, 6.478, -11.293], [6.294, 4.076, -10.935], [0.028, 1.87, -10.603], [4.057, 1.964, -10.512], [4.454, 6.354, -10.215], [8.177, 6.291, -10.166], [0.068, 4.033, -8.702], [4.116, 4.129, -8.694], [4.216, 0.071, -8.624], [8.347, 0.054, -8.628], [6.279, 8.433, -7.248], [6.27, 4.16, -7.322], [2.101, 0.009, -7.289], [2.09, 4.13, -7.279], [6.266, 6.274, -5.932], [6.265, 2.14, -5.878], [2.086, 6.262, -5.915], [2.092, 2.062, -5.886], [8.351, 6.264, -4.326], [0.0, 2.088, -4.326], [4.176, 6.264, -4.326], [4.176, 2.088, -4.326], [0.0, 0.0, -2.748], [0.0, 4.176, -2.748], [4.176, 0.0, -2.748], [4.176, 4.176, -2.748], [6.264, 8.351, -1.374], [6.264, 4.176, -1.374], [2.088, 0.0, -1.374], [2.088, 4.176, -1.374], [6.264, 6.264, 0.0], [6.264, 2.088, 0.0], [2.088, 6.264, 0.0], [2.088, 2.088, 0.0], [8.351, 6.264, 1.579], [0.0, 2.088, 1.579], [4.176, 6.264, 1.579], [4.176, 2.088, 1.579], [0.0, 0.0, 3.158], [0.0, 4.176, 3.158], [4.176, 0.0, 3.158], [4.176, 4.176, 3.158], [6.264, 8.351, 4.531], [6.264, 4.176, 4.531], [2.088, 0.0, 4.531], [2.088, 4.176, 4.531], [6.339, 6.302, 5.904], [6.186, 2.049, 5.903], [2.211, 6.251, 5.943], [1.962, 2.101, 5.944], [0.091, 5.993, 7.463], [4.084, 2.364, 7.467], [8.202, 1.848, 7.557], [4.322, 6.501, 7.56], [7.549, 3.968, 8.968], [4.989, 4.384, 8.974], [0.044, 7.979, 9.127], [4.123, 0.374, 9.126], [2.088, -0.002, 10.554], [3.75, 4.962, 11.056], [0.439, 3.401, 11.038], [7.124, 6.811, 11.077], [5.418, 1.556, 11.073], [6.276, 4.184, 11.912], [1.296, 5.898, 12.012], [2.883, 2.456, 11.996], [7.984, 0.89, 12.091], [4.558, 7.475, 12.078], [5.449, 1.768, 14.011], [7.143, 6.617, 14.05], [0.457, 3.327, 14.024], [3.733, 4.962, 14.008], [2.058, 8.304, 14.146], [1.292, 5.805, 15.684], [6.258, 4.195, 15.594], [2.911, 2.478, 15.617], [7.913, 0.866, 15.639], [4.621, 7.498, 15.577], [3.698, 4.91, 17.422], [0.525, 3.391, 17.53], [5.39, 1.747, 17.394], [2.028, 8.264, 17.384], [7.231, 6.738, 17.4], [1.338, 5.863, 19.374], [6.354, 4.24, 19.102], [2.929, 2.383, 19.156], [7.875, 0.851, 19.15], [4.634, 7.477, 18.932], [3.983, 4.927, 20.603], [0.275, 3.216, 20.866], [5.455, 1.997, 20.908], [1.712, 8.416, 21.046], [7.218, 6.698, 20.926], [1.089, 6.198, 23.365], [6.299, 4.332, 22.78], [2.803, 2.712, 22.585], [7.686, 0.916, 22.665], [4.387, 7.681, 22.241]]}}], "notes_on_the_results": {"notes": ["in cell 1 the two interfaces together are rich in the semiconductor's anions, as the search could choose among a face's endings and add atoms; a real contact with fewer to draw on could have another barrier", "at electron barriers under 0.19 eV the Fermi level is inside r²SCAN's own conduction band, whose electrons may hold the barrier up", "in its cell the two crystals have mixed, so the interface isn't abrupt: the barrier there is that of the mixed layer found, and not of the contact's own crystal and face, and the interface energy includes the heat of that reaction, as far as this thin cell and short search let it go", "the search could add or remove atoms at the chemical potentials given, as if from a reservoir, and the interface energy includes what that gained; had the two crystals been their only source, with pure elements left over or the alloy's proportions shifted, the same cells would give 0.15 J/m², or less if those elements reacted in turn", "along (001) this ordered alloy is a stack of pure planes, and the search tried only three of each face's four endings, so which parent compound's layer meets the contact, and a surplus of up to a plane, may come from that limit or from only a slight preference"]}, "run_times": ["structure search with the learned potential PET-MAD, 2 runs (113 to 171 atoms): 447 to 560 s each on 16 vCPUs (Intel Xeon).", "r²SCAN relaxation of a contact's cell in our DFT code (113 atoms): 120 s on 16 vCPUs (Intel Xeon).", "r²SCAN single point of a contact's cell in our DFT code (113 atoms): 76 s on 32 vCPUs (AMD EPYC).", "r²SCAN single point of the bulk semiconductor in our DFT code (4 atoms): 6 s on 16 vCPUs (Intel Xeon).", "r²SCAN single points of the bulk references in our DFT code, 6 runs (1 to 4 atoms): 3 to 9 s each on 8 vCPUs (AMD EPYC, Intel Xeon).", "r²SCAN single points of the bulk references in our DFT code (2 atoms): 5 s on 16 vCPUs (AMD EPYC)."]}